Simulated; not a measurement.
{"formula": "ScZr4Co5", "space_group": "P4/mmm", "property": "magnetic ground state among collinear orders", "method": {"name": "r²SCAN", "program": "dft", "known_error": "On metals of V to Ni other than oxides and halides in our tests, it told rightly whether a magnet has a net moment or is an antiferromagnet in 82 of 96, made strong magnets' net moments 14% too large on average, and gave moments to 13 of 22 that have no magnetic order. Its competing phases and elements may have used any of our builds. Put on one zero, their energies agreed within 0.13 meV per atom in nine of ten, but about one magnetic run in fifty ended in another state."}, "notes": ["The moments are spins alone, and a site's is that within a sphere whose radius is about 0.4 of its atom's shortest bond.", "A label such as Zr1 counts that element's sites, in the structure's order.", "The polarisation is averaged over about 0.1 eV.", "Moments that are too large can reverse the polarisation's sign, as they do in iron.", "r²SCAN puts the magnetic metals Cr, Fe and Co too low in energy beside many of their compounds, so one that has been made can seem unstable, most of all where that element is among its competing phases.", "In our tests r²SCAN made most magnetic metals' net moments too large, a few by over half. A weak moment can be several times too large, and even a large one may not be real."], "caution": "Some of these results are doubtful; see the notes after them.", "values": {"magnetic_order": "ferromagnetic", "kind_of_order_is_decided_in_this_method": true, "net_moment_μB_per_formula_unit": 4.15, "magnetisation_T": 0.3, "site_moments_μB": {"Sc": -0.29, "Zr1": -0.27, "Zr2": -0.24, "Co1": 1.49, "Co2": 1.37, "Co3": 1.47}, "spin_polarisation_at_fermi_level_percent": 58, "list_of_orders": [{"order": "parallel spins", "energy_meV_per_magnetic_atom": 0}, {"order": "spins opposed in none of the Co2–Co3 pairs at 3.15 Å, none of the Co1–Co1 pairs at 3.20 Å, all of the Co1–Co3 pairs at 3.20 Å and none of the Co2–Co2 pairs at 3.29 Å", "energy_meV_per_magnetic_atom": 25}, {"order": "spins opposed in none of the Co2–Co3 pairs at 3.15 Å, none of the Co1–Co1 pairs at 3.20 Å, none of the Co1–Co3 pairs at 3.20 Å and all of the Co2–Co2 pairs at 3.29 Å", "energy_meV_per_magnetic_atom": 27}, {"order": "spins opposed in all of the Co2–Co3 pairs at 3.15 Å, none of the Co1–Co1 pairs at 3.20 Å, none of the Co1–Co3 pairs at 3.20 Å and none of the Co2–Co2 pairs at 3.29 Å", "energy_meV_per_magnetic_atom": 31}]}, "structure": {"cell": {"a": 3.199, "c": 15.999}, "sites": [["Sc", "1a", 0, 0, 0], ["Zr", "2g", 0, 0, 0.1976], ["Zr", "2g", 0, 0, 0.3995], ["Co", "1d", 0.5, 0.5, 0.5], ["Co", "2h", 0.5, 0.5, 0.1027], ["Co", "2h", 0.5, 0.5, 0.2998]], "relaxed_in": "r²SCAN", "starting_structure": "a calculated one from the Alexandria database"}, "ground_state": {"method": "r²SCAN", "program": "dft", "energy_above_hull_meV_per_atom": 4}, "notes_on_the_results": {"notes": ["By their coarse meshes of k-points, the list's energies can be several meV off.", "The opposed moments on Sc and Zr are too small to count in the order's name, and over 0.5 μB they would make it ferrimagnetic.", "This is the lowest state found from 27 collinear starts. The list's distances and energies, per Co, are from rougher runs with fewer k-points, on the structure relaxed from parallel spins. With the two compared states relaxed and with the full k-points, the best other state lies 25 meV per Co higher. The list leaves out further states, from +34 up."]}}